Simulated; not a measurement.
{"formula": "NiRuS4", "space_group": "P2_1/c", "property": "relaxed structure and formation energy", "method": {"name": "r²SCAN", "program": "dft", "known_error": "On compounds other than oxides and halides in our tests, it missed measured formation enthalpies by 0.06 eV per atom and volumes by 1.6% on average. Its competing phases and elements may have used any of our builds. Put on one zero, their energies agreed within 0.13 meV per atom in nine of ten, but about one magnetic run in fifty ended in another state."}, "notes": ["A learned potential took the relaxation's first steps, and DFT finished it. No distortion of lower symmetry was looked for, except any that an order of spins or orbitals brings, so the crystal may be unstable against one.", "The hull is built from a list of measured and predicted phases of these elements, in the same method. Most of those were relaxed by a learned potential and then loosely by DFT, which in a few left the potential's cell as it was.", "In our tests the cohesive energies of 22 transition metals missed by 0.4 eV per atom on average, and a compound carries its elements' errors in proportion.", "A label such as S1 counts that element's sites, in the structure's order.", "Our list of phases has no other structure of this formula, so none was compared.", "The relaxed crystal is itself among the listed phases, one from the Materials Project.", "Its gap is called direct or indirect in the zone of the magnetic cell, which is twice as large as the crystal's primitive cell and folds its bands.", "r²SCAN's large moments can open a gap in a chalcogenide or pnictide of Fe, Co or Ni that is really a metal, as FeSe is, though a real gap may also be over twice as wide.", "r²SCAN can choose the wrong magnetic order, or give one to a crystal that really has none."], "values": {"formation_energy_eV_per_atom": -0.552, "energy_above_hull_meV_per_atom": 14, "cohesive_energy_eV_per_atom": 4.35, "band_gap_eV": 0.49, "gap_is_direct": false, "least_direct_gap_eV": 0.56, "density_g_per_cm3": 5.27, "volume_Å3_per_atom": 15.12, "magnetic_order": "antiferromagnetic", "kind_of_order_is_decided_in_this_method": true, "net_moment_μB_per_formula_unit": 0.0, "dimensions_of_bonding": 3, "is_polar": false, "nearest_neighbours_Å": {"S–S": 2.09, "Ru–S": 2.36, "Ni–S": 2.39}, "neighbours": {"Ni": "6 S (2 at 2.39, 2 at 2.40 and 2 at 2.42 Å) [NiS₆ octahedron, angles 86 to 94°]", "Ru": "6 S at 2.36 Å [RuS₆ octahedron, angles 86 to 94°]", "S1": "1 S at 2.09 Å, 1 Ru at 2.36 Å and 2 Ni at 2.39 and 2.40 Å", "S2": "1 S at 2.14 Å, 2 Ru at 2.36 Å and 1 Ni at 2.42 Å"}, "shortest_distances_of_other_pairs_Å": {"Ni–Ru": 4.0}, "lowest_mixture_of_other_formulas": [{"formula": "NiS2", "space_group": "Pa-3", "share_of_atoms": 0.5, "formation_energy_eV_per_atom": -0.429, "structure_is_from": "the Materials Project"}, {"formula": "RuS2", "space_group": "Pa-3", "share_of_atoms": 0.5, "formation_energy_eV_per_atom": -0.703, "structure_is_from": "the Materials Project"}], "energy_above_that_mixture_meV_per_atom": 14}, "structure": {"cell": {"a": 5.663, "b": 5.66, "c": 5.662, "beta": 89.88}, "sites": [["Ni", "2a", 0, 0, 0], ["Ru", "2d", 0.5, 0, 0.5], ["S", "4e", 0.1103, 0.1055, 0.604], ["S", "4e", 0.396, 0.6114, 0.6122]], "relaxed_in": "r²SCAN", "before_relaxation": {"source": "a calculated one from the Materials Project", "space_group": "P2_1/c", "cell": {"a": 5.595, "b": 5.656, "c": 5.675, "beta": 90.64}, "sites": [["Ni", "2a", 0, 0, 0], ["Ru", "2d", 0.5, 0, 0.5], ["S", "4e", 0.1082, 0.1099, 0.6045], ["S", "4e", 0.3895, 0.611, 0.6115]]}}, "notes_on_the_results": {"notes": ["Through its 6 S, Ni shares corners with 4 Ni (Ni–S–Ni 113°) and 8 Ru. Through its 6 S, Ru shares corners with 8 Ni and 4 Ru (Ru–S–Ru 116°).", "The formation energy is relative to ferromagnetic fcc Ni, hcp Ru and orthorhombic S₈."]}, "run_times": {"relaxation_and_ground_state": ["The learned potential PET-OMat, first guess at the structure, which DFT may not use (12 atoms): 7 s on 4 vCPUs (Intel Xeon).", "r²SCAN single point, 18 runs: from 10 s (12 atoms, 48 k-points, spin-polarised) to 2.9 min (24 atoms, 96 k-points, spin-polarised, light settings) on 4 vCPUs, summing to 15 min.", "r²SCAN single point, 2 runs (spin-polarised, light settings): 39 s (24 atoms, 96 k-points) and 55 s (48 atoms, 64 k-points) on 16 vCPUs.", "r²SCAN single point (24 atoms, 5×5×5 k-mesh, spin-polarised): 4 s on one H100 GPU.", "r²SCAN relaxation, 2 runs (spin-polarised): 4 s (24 atoms, 60 k-points, 5 steps) and 4 s (12 atoms, 250 k-points, 6 steps) on one H100 GPU.", "r²SCAN single point with band energies (24 atoms, 5×5×5 k-mesh, bands at 230 k-points, spin-polarised): 5 s on one H100 GPU.", "r²SCAN single point with band energies, 2 runs (24 atoms, 5×5×5 k-mesh, spin-polarised): 69 s (bands at 38 k-points) and 2.6 min (bands at 30 k-points) on 4 vCPUs.", "Together these used 1.7 vCPU-hours and 18 s of an H100."]}}